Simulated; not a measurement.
{"formula": "Zn3MnO4", "space_group": "I-42m", "property": "refractive index and optical absorption", "method": {"name": "r²SCAN+U by independent particles, moved to HSE06's gap, without excitons, local fields, phonons or spin–orbit coupling", "program": "dft", "known_error": "We have no test on magnets, and in our tests on 54 other crystals with direct gaps over 1.2 eV, it missed the refractive index measured below the gap by 3% on average."}, "notes": ["The onsets share the error of HSE06's gap. In our tests on eight chalcogenides of divalent manganese, HSE06 missed the measured gap by 0.3 eV on average, and was about 1 eV too narrow in the one oxide.", "The remaining notes are on the crystal's structure and ground state.", "In our tests on oxides of divalent Mn or Ni, the gap in r²SCAN with a U was mostly too narrow, by up to 1.8 eV.", "r²SCAN+U can choose the wrong magnetic order, or give one to a crystal that really has none."], "caution": "Some of these results are doubtful; see the notes after them.", "values": {"refractive_index_at_long_wavelengths": 2.0, "electronic_permittivity": 4.0, "refractive_index_at_589_nm": 2.15, "refractive_index_at_589_nm_by_polarisation": {"across c": 2.12, "along c": 2.19}, "birefringence_at_long_wavelengths": 0.008, "birefringence_at_589_nm": 0.075, "abbe_number": null, "onset_of_direct_absorption_at_1_per_μm_eV": 1.8, "onset_above_band_gap_eV": 0.03, "onset_of_direct_absorption_at_10_per_μm_eV": 3.67, "direct_absorption_at_589_nm_per_μm": 5.3, "efficiency_of_an_ideal_solar_cell_0.5_μm_thick_by_direct_absorption_percent": 26.4}, "structure": {"cell": {"a": 4.607, "c": 9.19}, "sites": [["Zn", "2a", 0, 0, 0], ["Zn", "4d", 0, 0.5, 0.25], ["Mn", "2b", 0, 0, 0.5], ["O", "8i", 0.2423, 0.2423, 0.1284]], "relaxed_in": "r²SCAN+U (U = 1.7 eV on Mn)", "starting_structure": "a calculated one from the Alexandria database"}, "ground_state": {"method": "r²SCAN+U", "program": "dft", "energy_above_hull_meV_per_atom": 22, "magnetic_order": "antiferromagnetic"}, "notes_on_the_results": {"notes": ["Every transition is moved up by 1.03 eV, which makes the least direct gap 1.78 eV, as in HSE06. That is also its band gap.", "The transition across r²SCAN+U's least direct gap is allowed: its Kane energy 2|p|²/m is 1.34 eV, as a mean over polarisations (2.0 across c and 0.00 along c). That is summed over the 2 transitions within about 0.03 eV of the lowest.", "Some polarisation reaches 1 per μm at 1.78 eV, and at 1.91 eV all of them do, a spread of 0.13 eV. By axis, it is first reached at 1.79 eV across c and 1.91 eV along c.", "Up to 9 eV, the mean ε₂, smoothed by 0.1 eV, has peaks of 1.1 at 2.3 eV and 3.7 at 8.5 eV.", "Light of 589 nm lies above the direct gap, so the index there is the real part of a complex one, which we haven't tested and which can change fast with the wavelength. The mean index doesn't rise from 656 nm to 486, where it is 2.24 and 2.03, so it has no Abbe number.", "Sunlight (AM1.5G) offers 20.3 mA/cm² above the band gap of 1.78 eV, of which a film 500 nm thick on a mirror, with no reflection at its front, absorbs 19.4. With only the radiative loss of a perfect absorber with that gap, a film's efficiency would be 26.4%. That is as uncertain as the absorption near the edge.", "The shift exceeds the gap that it corrects, so the strength of the absorption near the edge is uncertain. Where that absorption is strong, the index is uncertain too, even at long wavelengths. In a magnet one shift for all transitions is crude, and those within an ion's own shell, which colour many such crystals, are missing.", "The order of its spins splits polarisations that the given structure makes alike, so the spread of the onsets is unsure, and the birefringence may owe something to that order.", "The remaining notes are on the crystal's structure and ground state.", "Another structure of this formula, one from Alexandria in space group Pmn2_1, lies 10 meV per atom below the crystal."]}, "run_times": {"this_property": ["HSE06 single point with band energies (16 atoms, 48 k-points, bands at 4 k-points, spin-polarised): 45 s on 16 vCPUs (AMD EPYC).", "r²SCAN+U single point with independent-particle optics (16 atoms, 216 k-points, 130 bands, k·p interpolation between the k-points, spin-polarised): 88 s on 16 vCPUs (AMD EPYC).", "r²SCAN+U single point with independent-particle optics (16 atoms, 216 k-points, 1 k-point for the optics, 31 empty bands, spin-polarised): 41 s on 16 vCPUs (AMD EPYC).", "Together these used 46 vCPU-minutes."]}}